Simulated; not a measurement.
{"molecule": "W(tBu)Cl5", "what": "The cross section and rate for the ionisation of (tert-butyl)pentachlorotungsten by electrons, with its polarisability, in the gas", "formula": "C4H9Cl5W", "ligands": {"tBu": "tert-butyl"}, "about": "Each species is calculated as one molecule in vacuum, in its lowest form found. Molecules are chosen to fill series, and some have never been made.", "series": ["The ions of WCl5X, in the gas"], "method": {"structure": "The lowest form found of the neutral, a singlet, from starts that the learned potential OrbMol-v2 proposed. It was relaxed in ωB97X-D3(BJ), in PySCF.", "cross_section": "The binary-encounter-Bethe (BEB) model of Kim and Rudd (Phys. Rev. A 50, 3954), a formula with no fitted constant, on the binding and kinetic energies of Hartree–Fock orbitals from PySCF 2.15.1. Those are in def2-TZVP. The level with the largest share (95%) of the orbital that ωB97X-D3(BJ)'s ion lacks is moved to ωB97M-V's vertical ionisation energy, as is any that lies above that, and the others keep Hartree–Fock's energies, which are often too deep. The rates depend strongly on those levels, so they're rougher than the peak. It's the total over all the ions that a collision gives, but leaves out excitation followed by autoionisation. Orbitals of like energies are listed together. Atoms beyond Ne have that basis uncontracted, and SBKJC core potentials, after Huo and Kim (Chem. Phys. Lett. 319, 576). Ionisation from those cores is left out.", "on_G₀W₀'s_levels": "The same sum, on ωB97X-D3(BJ)'s orbitals in that basis, with their binding energies from PySCF's G₀W₀ (density-fitted, by analytic continuation), and with no level moved. Each estimates a band of the photoelectron spectrum, without spin–orbit coupling, though beyond about 20 eV a real band often breaks up into satellites. Levels that DFT puts deeper than 40 eV only keep DFT's energies, and are marked so. A level's make-up is Löwdin's, in the free atoms' orbitals.", "dipole_and_polarisability": "ωB97M-V without its VV10 term, in PySCF, with all electrons in x2c-TZVPPall and diffuse functions. The polarisability is the electronic part alone, from the dipole in small static fields."}, "checks_against_measurements": ["On 1 measured peak cross section of a transition metal's compound, BEB on Hartree–Fock's levels is off by 0.30 Å² (2.0%), but that is too few to judge. BEB on G₀W₀'s levels is off by 9.7%.", "The rates, and the cross sections away from the peak, aren't checked.", "On 23 measured first photoelectron bands of transition metals' compounds (mostly closed shells), G₀W₀ is off by a mean of 0.25 eV (2.6%) and at most 0.7 eV, which passes the limit of 5% that was set beforehand. Their deeper levels aren't checked.", "On 16 measured polarisabilities (of hydrides, halides, three metallocenes and OsO4), ωB97M-V is off by a mean of 0.31 Å³ (3.6%), which passes the limit of 6% that was set beforehand, as do its trends. It had no case like this one, so this counts as unchecked."], "vertical_ionisation_energy_eV": {"ωB97M-V": 9.5, "PBE0-D3(BJ)": 9.2, "r²SCAN-D4": 9.0, "B2GP-PLYP-D3(BJ)": 9.3}, "Hartree–Fock_orbitals_[binding_eV,kinetic_eV,electrons]": [[10.6, 34.1, 2, "moved to the ionisation energy"], [11.5, 28.6, 2], [11.7, 26.5, 2], [12.3, 25.2, 4], [12.5, 25.4, 4], [13.2, 25.9, 2], [13.7, 33.1, 2], [13.8, 29.1, 4], [14.0, 27.9, 2], [14.6, 26.9, 2], [15.0, 25.0, 6], [15.4, 26.6, 2], [15.9, 22.9, 2], [15.9, 26.8, 2], [16.2, 25.2, 2], [16.9, 26.7, 2], [17.4, 25.3, 4], [18.1, 24.0, 2], [21.3, 35.0, 2], [26.2, 34.8, 4], [29.2, 16.1, 4], [29.9, 16.3, 4], [30.3, 27.6, 2], [31.1, 20.2, 2], [58.8, 50.5, 6], [99.5, 37.1, 2], [306.5, 435.9, 8]], "BEB_cross_section_Å²": {"10 eV": 0.0706, "12 eV": 0.443, "15 eV": 2.85, "20 eV": 9.57, "30 eV": 19.3, "50 eV": 27.4, "70 eV": 29.1, "100 eV": 28.2, "200 eV": 22.3, "500 eV": 13.0, "1000 eV": 7.82}, "its_peak": {"eV": 74, "Å²": 29.1}, "BEB_rate_coefficient_for_Maxwellian_electrons_m³_per_s": {"kT = 2 eV": {"value": 4.5e-16, "with_the_methods'_highest_and_lowest_ionisation_energies": [4.5e-16, 5.1e-16]}, "kT = 3 eV": {"value": 4.4e-15, "with_the_methods'_highest_and_lowest_ionisation_energies": [4.4e-15, 4.6e-15]}, "kT = 5 eV": {"value": 3.3e-14, "with_the_methods'_highest_and_lowest_ionisation_energies": [3.3e-14, 3.4e-14]}, "kT = 10 eV": {"value": 1.9e-13, "with_the_methods'_highest_and_lowest_ionisation_energies": [1.9e-13, 1.9e-13]}}, "on_G₀W₀'s_levels": {"G₀W₀_levels_[binding_eV,kinetic_eV,electrons,make-up]": [[9.6, 34.1, 2, "51% Cl 3p, 26% C 2p"], [10.4, 29.2, 2, "80% Cl 3p"], [10.7, 27.0, 2, "97% Cl 3p"], [11.2, 25.7, 4, "94% Cl 3p"], [11.4, 25.7, 4, "96% Cl 3p"], [12.0, 26.9, 2, "76% Cl 3p"], [12.4, 32.9, 4, "57% C 2p, 24% Cl 3p"], [12.6, 27.1, 2, "61% Cl 3p, 20% C 2p"], [12.9, 28.6, 2, "52% Cl 3p, 22% C 2p"], [13.4, 28.8, 2, "44% C 2p, 28% H 1s"], [13.6, 25.3, 4, "59% Cl 3p"], [13.8, 26.0, 4, "55% Cl 3p, 20% C 2p"], [14.3, 23.0, 2, "53% Cl 3p, 23% W 5d"], [14.4, 26.4, 4, "40% Cl 3p, 23% C 2p"], [15.1, 27.1, 2, "52% Cl 3p"], [15.5, 26.3, 2, "46% C 2p, 23% Cl 3p"], [15.9, 25.1, 2, "55% C 2p, 24% H 1s"], [16.3, 24.2, 2, "62% C 2p, 21% H 1s"], [18.6, 35.6, 2, "37% C 2p, 30% C 2s"], [22.8, 35.6, 4, "48% C 2s, 32% H 1s"], [24.3, 16.3, 4, "90% Cl 3s"], [24.9, 18.6, 2, "74% Cl 3s"], [25.0, 16.2, 2, "96% Cl 3s"], [25.5, 28.7, 2, "41% C 2s, 32% Cl 3s"], [25.9, 17.6, 2, "61% Cl 3s"], [52.7, 50.4, 6, "98% W 5p", "DFT's"], [88.7, 37.5, 2, "97% W 5s", "DFT's"], [280.3, 435.5, 8, "99% C 1s", "DFT's"]], "BEB_cross_section_Å²": {"10 eV": 0.0521, "12 eV": 1.01, "15 eV": 5.12, "20 eV": 13.5, "30 eV": 24.7, "50 eV": 33.2, "70 eV": 34.5, "100 eV": 33.1, "200 eV": 25.6, "500 eV": 14.7, "1000 eV": 8.83}, "its_peak": {"eV": 69, "Å²": 34.5}, "BEB_rate_coefficient_for_Maxwellian_electrons_m³_per_s": {"kT = 2 eV": 7.6e-16, "kT = 3 eV": 6.8e-15, "kT = 5 eV": 4.7e-14, "kT = 10 eV": 2.5e-13}, "agreement": "Its first level, at 9.62 eV, is 1% above ωB97M-V's vertical ionisation energy without its spin–orbit shift. Its peak is 19% above that on Hartree–Fock's levels, and its rate at kT = 3 eV is 56% above theirs."}, "in_ωB97M-V": {"dipole_moment_D": 3.59, "mean_polarisability_Å³": 26.3}, "atoms_in_ωB97X-D3(BJ)_Å": "W 0.000 0.000 0.000; C 0.920 2.491 -1.810; C 0.008 1.261 -1.818; C -1.351 1.686 -2.379; C 0.627 0.146 -2.709; H 0.835 2.999 -2.785; H 1.974 2.234 -1.654; H 0.611 3.204 -1.033; H -1.985 0.832 -2.644; H -1.185 2.282 -3.292; H -1.892 2.318 -1.661; H 0.718 0.601 -3.710; H -0.008 -0.744 -2.820; H 1.638 -0.160 -2.406; Cl -0.907 2.025 0.761; Cl -1.963 -0.830 -0.752; Cl 2.152 0.628 0.282; Cl 0.839 -2.129 -0.320; Cl -0.387 -0.472 2.200", "run_times": ["ωB97X-D3(BJ) relaxations of a neutral species, with its vibrations, and its single points in four functionals and with spin–orbit coupling, and its ions at that structure, its Hartree–Fock orbitals and its dipole in small fields, in PySCF (19 atoms): 2,060 s on 16 vCPUs (AMD EPYC).", "ωB97X-D3(BJ) single points of a neutral and its cation, with the neutral's Hartree–Fock orbitals and G0W0 levels, in PySCF (19 atoms): 272 s on 16 vCPUs (Intel Xeon)."]}